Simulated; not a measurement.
{"formula": "CdGe0.25Si0.75P2", "space_group": "I-42d", "property": "random alloy", "of": {"alloy": "CdGe1-xSixP2", "x": 0.75}, "method": {"name": "r²SCAN on a special quasirandom cell of 128 atoms, at 0 K and without the entropy of mixing; the gap is HSE06's without spin–orbit coupling, self-consistent on one k-point, plus what a dense mesh adds in the end members, and with degenerate band edges averaged", "program": "The DFT code, and icet 4.0 for the arrangement", "known_error": "In our tests on 14 alloys of tetrahedral semiconductors, the gap (with spin–orbit coupling, where that was calculated) was on average 0.2 eV narrower than the measured one (mostly at low temperature); outside the nitrides the bowing was on average 0.1 eV off, and usually too small; and six alloys' interaction parameters lay on average 0.03 eV from those fitted to phase diagrams, usually above."}, "notes": ["The distances are means over each shared site's 4 nearest atoms.", "The formation energy is relative to hcp Cd, diamond Ge, diamond Si and black P (measured enthalpies usually start from red P or else from white P, which lies higher)."], "values": {"band_gap_eV": 2.0, "band_gap_with_spin_orbit_eV": 2.0, "gap_type": "direct", "valence_top_at": "Γ", "conduction_bottom_at": "Γ", "bowing_at_this_x_eV": 0.1, "end_members_gaps_in_this_structure_eV": {"CdGeP2": 1.67, "CdSiP2": 2.01}, "mixing_energy_meV_per_atom": 0.9, "interaction_parameter_eV_per_shared_site": 0.019, "formation_energy_eV_per_atom": -0.259, "density_g_per_cm3": 4.12, "volume_Å3_per_atom": 21.54, "volume_above_vegards_law_percent": 0.0, "mean_nearest_neighbour_distances_Å": {"Ge–P": 2.33, "Si–P": 2.26}}, "structure": {"cell": {"a": 5.711, "c": 10.565}, "sites": [["Cd", "4a", 0, 0, 0], [{"Ge": 0.25, "Si": 0.75}, "4b", 0, 0, 0.5], ["P", "8d", 0.293, 0.25, 0.125]], "relaxed_in": "r²SCAN", "starting_structure": "one between the relaxed CdGeP2 and CdSiP2, both begun in the structure of CdGeP2, which is a measured one from the Crystallography Open Database"}, "ground_state": {"method": "r²SCAN", "program": "dft", "energy_above_hull_meV_per_atom": 1}, "notes_on_the_results": {"notes": ["Two conduction states at Γ cross in this series. One is zinc blende's s-like state, which is the lower of the two in CdGeP2. The cations' order folds the other to Γ from zinc blende's zone boundary, and it's the lower in CdSiP2, whose least gap needn't be at Γ. This cell's edge is the folded one, by an unfolding of its semilocal levels onto zinc blende, with the shift that HSE06 gives them in the end members. So its gap at Γ is direct only by folding, and probably absorbs light weakly. The bowing is taken between the end members' HSE06 gaps to that same state, which are 2.05 eV in CdGeP2 and 2.01 in CdSiP2.", "The structure is the supercell's average, in CdGeP2's symmetry, and the atoms lie up to 0.08 Å from its sites. A learned potential took the relaxation's first steps, and DFT finished it."]}, "run_times": {"this_property": ["r²SCAN single point, 3 runs (8 atoms): from 6 s (75 k-points, spin-polarised) to 13 s (128 k-points) on 4 vCPUs (AMD EPYC), summing to 25 s.", "r²SCAN relaxation (8 atoms, 75 k-points, 4 steps): 6 s on 4 vCPUs (AMD EPYC).", "r²SCAN single point with band energies, 2 runs (8 atoms, 75 k-points): 4 s (bands at 3 k-points) and 6 s (bands at 38 k-points) on 4 vCPUs (AMD EPYC).", "The learned potential PET-MAD, first guess at the structure, which DFT may not use (8 atoms): 18 s on 4 vCPUs (AMD EPYC).", "r²SCAN single point, 3 runs (8 atoms): from 7 s (75 k-points, spin-polarised) to 9 s (245 k-points) on 4 vCPUs (AMD EPYC), summing to 24 s.", "r²SCAN relaxation (8 atoms, 75 k-points, 4 steps): 8 s on 4 vCPUs (AMD EPYC).", "r²SCAN relaxation (128 atoms, 2×2×2 k-mesh, 4 steps): 1.8 min on 16 vCPUs (AMD EPYC).", "r²SCAN single point with band energies, 4 runs (8 atoms): from 4 s (16 k-points, bands at 4 k-points) to 9 s (75 k-points, bands at 38 k-points) on 4 vCPUs (AMD EPYC), summing to 25 s.", "r²SCAN single point with band energies (128 atoms, 1 k-point, bands at 1 k-point): 29 s on 16 vCPUs (AMD EPYC).", "The learned potential PET-MAD, relaxations of the shaken end members, with the choice of their supercell (128 atoms): 70 s on 4 vCPUs (Intel Xeon).", "HSE06 single point with band energies, 4 runs (8 atoms, bands at 4 k-points): from 17 s (75 k-points) to 19 s (16 k-points) on 16 vCPUs (AMD EPYC), summing to 72 s.", "icet and the learned potential PET-MAD, search for a special quasirandom structure, and its relaxation to start DFT from (128 atoms): 53 s on 4 vCPUs (Intel Xeon).", "r²SCAN+SOC single point with band energies, 2 runs (8 atoms, 16 k-points, bands at 4 k-points): 9 to 13 s each on 4 vCPUs (AMD EPYC).", "HSE06 single point with unfolded bands (128 atoms, 1 k-point, bands at 1 k-point): 20 min on 32 vCPUs (AMD EPYC).", "HSE06 single point with unfolded bands, 2 runs (8 atoms, 16 k-points, bands at 2 k-points): 1.9 to 2.0 min each on 16 vCPUs (Intel Xeon).", "r²SCAN single point with unfolded bands, 3 runs (bands at 2 k-points): from 7 s (8 atoms, 16 k-points) to 5.3 min (128 atoms, 1 k-point) on 16 vCPUs (Intel Xeon), summing to 5.6 min.", "Together these used 14 vCPU-hours.", "Its runs, timed or not, include those on its pure end members."]}}